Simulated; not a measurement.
{"formula": "KAg2SbS4", "space_group": "I-42m", "property": "band gap", "method": {"name": "HSE06, without phonons or spin–orbit coupling, but for the values that name the coupling", "program": "dft", "known_error": "In our tests on 80 compounds of Cu or Ag, HSE06 missed the measured gap by 0.35 eV on average, and was usually too narrow."}, "notes": ["The change that spin–orbit coupling makes to the gap is from HSE06 made self-consistent with it.", "Coordinates of k are in the reciprocal axes of the conventional cell."], "values": {"band_gap_eV": 1.27, "gap_type": "indirect", "valence_top_at": "zone-boundary point k = (0, 0, 1)", "conduction_bottom_at": "Γ", "least_direct_gap_eV": 2.07, "least_direct_gap_at": "zone-boundary point k = (0, 0, 1)", "band_gap_with_spin_orbit_eV": 1.27, "least_direct_gap_with_spin_orbit_eV": 2.08}, "structure": {"cell": {"a": 6.865, "c": 8.349}, "sites": [["K", "2a", 0, 0, 0], ["Ag", "4d", 0, 0.5, 0.25], ["Sb", "2b", 0, 0, 0.5], ["S", "8i", 0.1996, 0.1996, 0.3409]], "relaxed_in": "r²SCAN+rVV10", "starting_structure": "a measured one from the Crystallography Open Database"}, "ground_state": {"method": "r²SCAN+rVV10", "program": "dft", "energy_above_hull_meV_per_atom": 8, "band_gap_eV": 0.59, "band_gap_with_spin_orbit_eV": 0.59, "magnetic_order": "none"}, "run_times": {"this_property": ["HSE06 single point with band energies (8 atoms, 5×5×5 k-mesh, bands at 2 k-points): 32 s on 16 vCPUs (AMD EPYC).", "HSE06 single point (8 atoms, 16 k-points): 8 s on 16 vCPUs (AMD EPYC).", "HSE06+SOC single point (8 atoms, 16 k-points): 28 s on 16 vCPUs (AMD EPYC).", "Together these used 18 vCPU-minutes."]}}